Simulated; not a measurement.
{"formula": "CoGa4", "space_group": "R-3m", "property": "optical response and colour of a metal", "method": {"name": "r²SCAN", "program": "dft", "known_error": "In our tests on 21 metals, its reflectance near 633 nm missed the measured one by 4 percentage points in the median, but by 19 to 28 in copper, TiN and AuAl₂, and in an earlier test by 38 in VN."}, "notes": ["The spectrum is that of independent particles, without local fields or spin–orbit coupling. The free electrons' damping isn't calculated, but taken as 0.1 eV. The transitions between bands are smeared by 0.1 eV, and their lifetimes, which would smooth peaks and dips, are left out.", "A reflectance is a flat surface's at normal incidence, and the colour is that of its mirror reflection in daylight. They and ε are means over polarisations. The film is free-standing and has that mean ε, and the sunlight is AM1.5G. The sphere is far smaller than the wavelength, and a value for a range is a mean over photon energy.", "The lowest plasmon is taken as the first energy at which ε₁ rises through zero with an ε₂ under 2, or under 5 if that zero is sharp. The strongest peak of energy loss can lie far higher. Over 8 eV ε₁ often grazes zero, so the plasmon can be many eV wide, and another zero could have counted. Its energy hasn't been tested against measurement.", "The remaining notes are on the crystal's structure and ground state.", "r²SCAN puts the magnetic metals Cr, Fe and Co too low in energy beside many of their compounds, so one that has been made can seem unstable, most of all where that element is among its competing phases."], "values": {"unscreened_plasma_energy_of_free_electrons_eV": 6.07, "least_unscreened_plasma_energy_over_polarisations_eV": 3.48, "polarisation_of_plasmon_and_onset": "across c", "lowest_plasmon_eV": 14.55, "interband_onset_eV": null, "reflectance_percent": {"450 nm": 67, "550 nm": 65, "633 nm": 63, "650 nm": 63}, "permittivity_at_633_nm": {"ε1": -0.9, "ε2": 33}, "interband_ε2": {"0.5 eV": 25, "0.75 eV": 27, "1 eV": 28, "1.25 eV": 27, "1.5 eV": 28, "2 eV": 33, "3 eV": 19, "5 eV": 5.7}, "plasmonic_quality_−ε1/ε2_at_633_nm": 0.03, "colour_CIELAB": {"L*": 84, "a*": -1, "b*": -2, "C*": 2}, "sunlight_absorbed_by_an_opaque_piece_percent": 34, "daylight_through_a_10_nm_film_percent": 12, "width_of_hyperbolic_range_eV": 0.0, "absorption_of_a_small_sphere_in_water_um2_per_um3": {"400 to 700 nm": 9.6, "700 to 1350 nm": 3.5}, "mean_interband_ε2_from_800_to_2500_nm": 27}, "structure": {"cell": {"a": 3.916, "c": 18.695}, "sites": [["Co", "3a", 0, 0, 0], ["Ga", "6c", 0, 0, 0.1285], ["Ga", "6c", 0, 0, 0.3743]], "relaxed_in": "r²SCAN", "starting_structure": "a calculated one from the Alexandria database"}, "ground_state": {"method": "r²SCAN", "program": "dft", "energy_above_hull_meV_per_atom": 82, "magnetic_order": "none"}, "notes_on_the_results": {"notes": ["The free electrons' plasma energy is 6.07 eV (7.0 across c and 3.5 along c). The plasmon is given for light polarised across c, where the crystal conducts best. With the transitions between bands, the lowest plasmon lies at 14.55 eV, where that polarisation's ε₁ rises through zero and ε₂, with the free electrons' part, is 0.39.", "Up to 8 eV, the mean ε₂ of the transitions between bands has a local peak of 37 at 1.7 eV. For light polarised across c, the ε₂ of the transitions between bands is already over 1 at 0.3 eV, the lowest energy that is looked at, so no onset is given. A clear window, in which it stays under 1 just above the plasmon, is looked for only where the plasmon lies under 5 eV.", "At 633 nm, by axis, ε is −5.7 + 29i across c and 8.6 + 40i along c.", "The absorption of a small sphere of it in water has no strong, clear peak between 0.5 and 5 eV, but rises to 85 μm² per μm³ by 5 eV. The sphere's plasmon needs ε₁ near −3.5 and a small ε₂.", "From 0.65 eV to 2.30 eV, ε₁ is negative for one polarisation and positive for another. But to count as hyperbolic it has to be larger in size than ε₂ in both, and no such range is 0.05 eV wide. Within that stretch it comes nearest at 0.85 eV, where ε is −38 + 41i across c and 16 + 18i along c.", "The remaining notes are on the crystal's structure and ground state.", "Another structure of this formula, one built by analogy with a form of MnGa₄, in space group Im-3m, lies 13 meV per atom below the crystal."]}, "run_times": {"this_property": ["r²SCAN single point with independent-particle optics (5 atoms, 864 k-points, 67 bands, k·p interpolation between the k-points): 72 s on 4 vCPUs (Intel Xeon 6975P-C)."]}}